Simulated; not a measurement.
{"formula": "Ba4AuZn3", "space_group": "Pmm2", "property": "optical response and colour of a metal", "method": {"name": "r²SCAN", "program": "dft", "known_error": "In our tests on 21 metals, its reflectance near 633 nm missed the measured one by 4 percentage points in the median, but by 19 to 28 in copper, TiN and AuAl₂, and in an earlier test by 38 in VN."}, "notes": ["The spectrum is that of independent particles, without local fields or spin–orbit coupling. The free electrons' damping isn't calculated, but taken as 0.1 eV. The transitions between bands are smeared by 0.1 eV, and their lifetimes, which would smooth peaks and dips, are left out.", "A reflectance is a flat surface's at normal incidence, and the colour is that of its mirror reflection in daylight. They and ε are means over polarisations. The film is free-standing and has that mean ε, and the sunlight is AM1.5G. The sphere is far smaller than the wavelength, and a value for a range is a mean over photon energy. The dip is the lowest clear local minimum from 390 to 750 nm, and its place is only rough.", "The lowest plasmon is taken as the first energy at which ε₁ rises through zero with an ε₂ under 2, or under 5 if that zero is sharp. The strongest peak of energy loss can lie far higher."], "structure": {"cell": {"a": 5.11, "b": 4.645, "c": 11.686}, "sites": [["Ba", "1a", 0, 0, 0], ["Ba", "1b", 0, 0.5, 0.2928], ["Ba", "1c", 0.5, 0, 0.5042], ["Ba", "1d", 0.5, 0.5, 0.7951], ["Au", "1a", 0, 0, 0.7074], ["Zn", "1b", 0, 0.5, 0.5966], ["Zn", "1c", 0.5, 0, 0.1932], ["Zn", "1d", 0.5, 0.5, 0.1008]], "relaxed_in": "r²SCAN", "starting_structure": "a calculated one from the Alexandria database"}, "values": {"unscreened_plasma_energy_of_free_electrons_eV": 2.71, "least_unscreened_plasma_energy_over_polarisations_eV": 1.79, "polarisation_of_plasmon_and_onset": "along b", "lowest_plasmon_eV": 7.91, "interband_onset_eV": null, "reflectance_percent": {"450 nm": 47, "550 nm": 58, "633 nm": 64, "650 nm": 64}, "permittivity_at_633_nm": {"ε1": -8.3, "ε2": 13}, "dip_in_reflectance": {"wavelength_nm": 400, "reflectance_percent": 33}, "interband_ε2": {"0.5 eV": 58, "0.75 eV": 33, "1 eV": 26, "1.25 eV": 24, "1.5 eV": 19, "2 eV": 12, "3 eV": 4.3, "5 eV": 3.9}, "plasmonic_quality_−ε1/ε2_at_633_nm": 0.66, "colour_CIELAB": {"L*": 81, "a*": 0, "b*": 13, "C*": 13}, "sunlight_absorbed_by_an_opaque_piece_percent": 40, "daylight_through_a_10_nm_film_percent": 43, "width_of_hyperbolic_range_eV": 0.0, "absorption_of_a_small_sphere_in_water_um2_per_um3": {"400 to 700 nm": 36, "700 to 1350 nm": 6.4}, "mean_interband_ε2_from_800_to_2500_nm": 30}, "ground_state": {"method": "r²SCAN", "program": "dft", "energy_above_hull_meV_per_atom": 22, "magnetic_order": "none"}, "notes_on_the_results": {"notes": ["The free electrons' plasma energy is 2.71 eV (2.8 along a, 3.3 along b and 1.8 along c). The plasmon is given for light polarised along b, where the crystal conducts best. With the transitions between bands, the lowest plasmon lies at 7.91 eV, where that polarisation's ε₁ rises through zero and ε₂, with the free electrons' part, is 0.96. By axis, the lowest plasmons are: none under 8 eV (a zero at 2.85 eV is too damped) along a, 7.91 eV along b and 2.91 eV (a zero at 0.39 eV is too damped) along c.", "Up to 8 eV, the mean ε₂ of the transitions between bands has a local peak of 6.7 at 3.4 eV. For light polarised along b, the ε₂ of the transitions between bands is already over 1 at 0.3 eV, the lowest energy that is looked at, so no onset is given. A clear window, in which it stays under 1 just above the plasmon, is looked for only where the plasmon lies under 5 eV.", "At 633 nm, by axis, ε is −5.9 + 7.8i along a, −9.9 + 8.2i along b and −9.1 + 22i along c. Depending on the polarisation, it reflects 59% along a, 70% along b and 64% along c, a contrast of 11 points.", "Between 0.5 and 5 eV, a small sphere of it in water absorbs with its most prominent peak at 4.23 eV, where its cross-section for each volume is 114 μm² per μm³ and ε is −2.6 + 2.2i for the polarisation that absorbs most. The sphere's plasmon needs ε₁ near −3.5 and a small ε₂.", "From 2.85 eV to 4.12 eV, ε₁ is negative for one polarisation and positive for another, and that is the widest of several such stretches. But to count as hyperbolic it has to be larger in size than ε₂ in both, and no such range is 0.05 eV wide. Within that stretch it comes nearest at 3.18 eV, where ε is 2.0 + 3.4i along a, −2.6 + 4.4i along b and 1.3 + 8.8i along c."]}, "run_times": {"this_property": ["r²SCAN single point with independent-particle optics (8 atoms, 210 k-points, 105-point k-mesh for the optics, 143 bands, k·p interpolation between the k-points): 2.0 min on 4 vCPUs (AMD EPYC)."]}}